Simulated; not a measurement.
{"formula": "BiSbO4", "space_group": "Cmcm", "property": "spin–orbit splittings at the band edges", "method": {"name": "r²SCAN with spin–orbit coupling", "program": "dft", "known_error": "In our tests on 11 semiconductors with no atom heavier than tellurium, r²SCAN's split-off energies were typically 5% under the measured ones (in Carrier and Wei, arXiv:cond-mat/0403409), while its gaps are usually too narrow, and its spin splittings have had only one test against measurement (Sakano et al., arXiv:1205.3005)."}, "notes": ["The bands, and so the gap, were made self-consistent with spin–orbit coupling, with no atom moved.", "The crystal has an inversion, which with time reversal keeps every level twofold, so no band's spins are split.", "Coordinates of k are in the reciprocal axes of the conventional cell."], "caution": "The crystal's structure or ground state is in some doubt; see the notes after the results.", "structure": {"cell": {"a": 3.937, "b": 14.983, "c": 5.556}, "sites": [["Bi", "4c", 0, 0.3125, 0.25], ["Sb", "4c", 0, 0.0873, 0.25], ["O", "4a", 0, 0, 0], ["O", "4c", 0, 0.6028, 0.25], ["O", "8f", 0, 0.1891, 0.0123]], "relaxed_in": "r²SCAN", "starting_structure": "a calculated one from the Open Quantum Materials Database"}, "values": {"r²SCAN_gap_without_the_coupling_eV": 2.39, "r²SCAN_gap_with_the_coupling_eV": 2.35, "valence_top_at": "near k = (0.47, 0.02, 0)", "conduction_bottom_at": "near k = (0.08, 0, 0)", "valence_spin_splitting_meV": 0, "valence_spin_splitting_coefficient_α_eV_Å": 0, "conduction_spin_splitting_meV": 0, "conduction_spin_splitting_coefficient_α_eV_Å": 0}, "ground_state": {"method": "r²SCAN", "program": "dft", "energy_above_hull_meV_per_atom": 82, "magnetic_order": "none"}, "notes_on_the_results": {"notes": ["Without the coupling, neither edge is a threefold level that lies clear of the other bands, so no split-off energy is given.", "The remaining notes are on the crystal's structure and ground state.", "The crystal lies 82 meV per atom above another structure of this formula, a measured one (COD 1558107) in space group C2/c.", "Without spin–orbit coupling, a wide gap in r²SCAN of an oxide of Bi is typically within about 10% of the measured edge of absorption."]}, "run_times": {"this_property": ["r²SCAN+SOC single point with band energies (12 atoms, 48 k-points, with a search for the band edges over many further k-points): 8 s on 16 vCPUs (AMD EPYC)."]}}